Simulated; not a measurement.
{"formula": "CaGa4Al", "space_group": "P6/mmm", "property": "Bader charges", "method": {"name": "r²SCAN, with Bader's analysis of the density", "program": "our DFT code", "known_error": "In our tests on over 100 crystals, our DFT code's and VASP's mean charges of an element differed by 0.01 e in the median, and by about 0.3 e at most, in perchlorates, where our DFT code's match a calculation with all the electrons."}, "notes": ["A Bader charge is not an oxidation state: in a salt it's usually smaller, and in an alloy it also counts how the atoms share the space.", "Our own script averages the atoms' charges, and gives any maximum of the density on a bond between two like atoms of a non-metal or metalloid to those atoms.", "Electrons between the atoms, as in an electride, count as an atom's unless the density has a maximum there."], "structure": {"cell": {"a": 4.489, "c": 6.54}, "sites": [["Ca", "1a", 0, 0, 0], ["Ga", "4h", "1/3", "2/3", 0.2891], ["Al", "1b", 0, 0, 0.5]], "relaxed_in": "r²SCAN", "starting_structure": "a calculated one from the Alexandria database"}, "values": {"mean_charges_e": {"Ca": 1.34, "Ga": -0.48, "Al": 0.57}, "mean_basin_volumes_Å3": {"Ca": 14.1, "Ga": 21.2, "Al": 15.2}}, "ground_state": {"method": "r²SCAN", "program": "our DFT code", "energy_above_hull_meV_per_atom": 103, "magnetic_order": "none"}, "run_times": {"this_property": ["Our DFT code, r²SCAN single point with Bader charges (6 atoms, 968 k-points): 10 s on 4 vCPUs (AMD EPYC)."]}}